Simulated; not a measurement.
{"formula": "In5Sn2", "space_group": "C2/m", "property": "Mössbauer parameters", "of": {"nucleus": "119Sn"}, "method": {"name": "r²SCAN", "program": "dft", "known_error": "In our tests its isomer shifts missed 27 measured ones by 0.12 mm/s on average, and its splittings were typically a quarter off, and too large for tin(II)."}, "notes": ["The parameters are for atoms at rest. Velocities are for the γ ray of 23.87 keV. The splitting has the sign of eQVzz, for the excited level's tabulated quadrupole moment Q of −132 mb (Stone, IAEA, INDC(NDS)-0833, 2021).", "The isomer shift is against CaSnO₃ or SnO₂, from the density at the nucleus by a straight line that is fitted to the measured shifts of 27 sites. How well it ranks similar crystals hasn't been tested.", "Spin–orbit coupling is left out, which can move the gradients at and beside In and Sn. In our tests it moved some heavy elements' by next to nothing, and Bi's in Bi₂Se₃ by over half.", "The remaining notes are on the crystal's structure and ground state.", "r²SCAN puts grey tin, the reference for Sn, about 0.1 eV per atom too far below white tin, the metal (against the real difference in Mehl et al., arXiv:2010.07168). So a metal's formation energy can be about 0.1 eV too high for each Sn atom, as our fit to measured intermetallics also finds, with a wide scatter. That changes its energy above the hull only where elemental Sn is a competing phase."], "values": {"sites": {"Sn": {"isomer_shift_mm_per_s": 2.79, "quadrupole_splitting_mm_per_s": -0.68, "Vzz_1e21_V_per_m2": 8.19, "asymmetry": 0.09, "Vzz_axis": "at 86° to its shortest bond (to In)"}}}, "structure": {"cell": {"a": 10.038, "b": 4.446, "c": 8.703, "beta": 103.81}, "sites": [["In", "2a", 0, 0, 0], ["In", "4i", 0.1459, 0, 0.4187], ["In", "4i", 0.2848, 0, 0.8628], ["Sn", "4i", 0.4307, 0, 0.2993]], "relaxed_in": "r²SCAN", "starting_structure": "a calculated one from the Alexandria database"}, "ground_state": {"method": "r²SCAN", "program": "dft", "energy_above_hull_meV_per_atom": 63, "magnetic_order": "none"}, "notes_on_the_results": {"notes": ["By Löwdin's projections, Sn's valence shell holds 1.56 s and 2.30 p electrons, of which the p orbital along the axis of Vzz holds 0.70 electrons, and the two across it 0.80 each on average. These counts move charge from anions to cations, so they compare only between sites with like neighbours, and to about 0.03 electron. In our tests an imbalance of under 0.2 electron followed the gradient poorly. In a few test crystals an s electron was worth about +3.6 mm/s of shift, and a p electron −0.4."]}, "run_times": {"this_property": ["r²SCAN single point with electric field gradients, 2 runs (7 atoms): 13 s (1,152 k-points) and 23 s (2,160 k-points) on 16 vCPUs (AMD EPYC).", "r²SCAN single point (7 atoms, 480 k-points): 10 s on 16 vCPUs (AMD EPYC).", "Together these used 12 vCPU-minutes."]}}